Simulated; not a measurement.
{"formula": "BaIr2GaGe", "space_group": "I4mm", "property": "Mössbauer parameters", "of": {"nucleus": "193Ir"}, "method": {"name": "r²SCAN", "program": "dft", "known_error": "These runs use's own PAW data, which differ from the ground state's."}, "notes": ["Spin–orbit coupling is left out, which can move the gradients at and beside Ir. In our tests it moved some heavy elements' by next to nothing, and Bi's in Bi₂Se₃ by over half."], "structure": {"cell": {"a": 4.292, "c": 11.311}, "sites": [["Ba", "2a", 0, 0, 0], ["Ir", "4b", 0, 0.5, 0.2472], ["Ga", "2a", 0, 0, 0.3559], ["Ge", "2a", 0, 0, 0.6436]], "relaxed_in": "r²SCAN", "starting_structure": "a calculated one from the Open Quantum Materials Database"}, "values": {"sites": {"Ir": {"isomer_shift_mm_per_s": -0.51, "quadrupole_splitting_mm_per_s": 2.03, "Vzz_1e21_V_per_m2": 13.1, "asymmetry": 0.1, "Vzz_axis": "along c"}}}, "ground_state": {"method": "r²SCAN", "program": "dft", "energy_above_hull_meV_per_atom": 25, "magnetic_order": "none"}, "notes_on_the_results": {"notes": ["The parameters are for atoms at rest. Velocities are for the γ ray of 73 keV. The splitting has the sign of eQVzz, for the ground level's tabulated quadrupole moment Q of +751 mb (Stone, IAEA, INDC(NDS)-0833, 2021).", "By Löwdin's projections in the DFT code, Ir's d orbitals hold 8.10 electrons, and dxy + dx²−y² − (dxz + dyz)/2 − dz² is −0.22, with z along the axis of Vzz. These counts move charge from anions to cations, so they compare only between sites with like neighbours, and to about 0.03 electron. A positive imbalance makes Vzz more positive, but uneven p orbitals, which aren't counted, often outweigh it.", "The isomer shift is against Ir metal, from the density at the nucleus by a straight line that is fitted to the measured shifts of 7 sites. So few sites make the known error itself unsure, and five of them are complex ions, which we calculated in salts of our own choice."]}, "run_times": {"this_property": ["r²SCAN single point with electric field gradients (5 atoms, 4,000 k-points): 38 s on 4 vCPUs (Intel Xeon).", "r²SCAN single point with electric field gradients on a coarser k-mesh as a check (5 atoms, 1,944 k-points): 33 s on 4 vCPUs (Intel Xeon).", "r²SCAN single point (5 atoms, 864 k-points): 20 s on 4 vCPUs (AMD EPYC).", "Together these used 6.1 vCPU-minutes."]}}